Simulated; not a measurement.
{"formula": "NH4Eu(SO4)2", "space_group": "P2_1/c", "property": "electric field gradients and quadrupole couplings", "method": {"name": "r²SCAN+rVV10", "program": "dft", "known_error": "In our tests on 74 crystals, none a known magnet or with a U, 83 quadrupole couplings lay typically 10% from the measured ones, but small ones can be far off, and in four salts with nearly degenerate d orbitals Fe's Mössbauer splittings were mostly 1.6 to 3 times too large."}, "notes": ["The gradients are for atoms at rest. Vzz is the tensor's principal value of largest size. A coupling is the size of eQVzz/h, for the isotope's tabulated quadrupole moment Q (Stone, IAEA, INDC(NDS)-0833, 2021). A site's number counts its element's sites in the structure's order.", "Spin–orbit coupling is left out, which can move the gradients at and beside Eu. In our tests it moved some heavy elements' by next to nothing, and Bi's in Bi₂Se₃ by over half.", "The gradients are those of the magnetic state, whose order, uneven filling of the orbitals or slight distortion can give a site a gradient or an asymmetry that the structure's symmetry forbids. Where it makes a site's atoms differ, the largest is given. An NQR line leaves out the hyperfine field of that order, which would split it.", "Our tests had no ²H, and no ¹⁴N in a molecule. Where water or a CH₃, NH₃ or NH₄ group turns, a measured coupling is an average, and can be far smaller.", "The remaining notes are on the crystal's structure and ground state.", "r²SCAN puts Eu's filled 4f levels too high, which narrows the gap of a compound of divalent Eu or closes it, and its volume can be 5% too small. It also binds trivalent Eu too weakly, by about 0.6 eV for each Eu atom beyond its usual error, in our test against measurement.", "Beside the open 4f shell of trivalent Ce, Eu or Yb, the gap in r²SCAN+rVV10 usually opens at the 4f levels, and was 4 to 8 times too narrow in our tests on five oxides.", "r²SCAN+rVV10 can choose the wrong magnetic order, or give one to a crystal that really has none."], "caution": "Some of these results are doubtful; see the notes after them.", "values": {"sites": {"N": {"Vzz_1e21_V_per_m2": 0.4, "asymmetry": 0.76, "Vzz_axis": "towards a neighbouring H", "isotope": "14N", "quadrupole_coupling_size_MHz": 0.196, "highest_NQR_line_MHz": 0.184}, "H1": {"Vzz_1e21_V_per_m2": 3.14, "asymmetry": 0.03, "isotope": "2H", "quadrupole_coupling_size_MHz": 0.217, "highest_NQR_line_MHz": 0.164}, "H2": {"Vzz_1e21_V_per_m2": 2.9, "asymmetry": 0.04, "isotope": "2H", "quadrupole_coupling_size_MHz": 0.2, "highest_NQR_line_MHz": 0.152}, "H3": {"Vzz_1e21_V_per_m2": 2.87, "asymmetry": 0.02, "isotope": "2H", "quadrupole_coupling_size_MHz": 0.199, "highest_NQR_line_MHz": 0.15}, "H4": {"Vzz_1e21_V_per_m2": 3.15, "asymmetry": 0.02, "isotope": "2H", "quadrupole_coupling_size_MHz": 0.218, "highest_NQR_line_MHz": 0.164}, "Eu": {"Vzz_1e21_V_per_m2": null}, "S1": {"Vzz_1e21_V_per_m2": 2.4, "asymmetry": 0.94, "isotope": "33S", "quadrupole_coupling_size_MHz": 4.03, "highest_NQR_line_MHz": 2.29}, "S2": {"Vzz_1e21_V_per_m2": -3.3, "asymmetry": 0.39, "isotope": "33S", "quadrupole_coupling_size_MHz": 5.54, "highest_NQR_line_MHz": 2.84}, "O1": {"Vzz_1e21_V_per_m2": 12.6, "asymmetry": 0.19, "isotope": "17O", "quadrupole_coupling_size_MHz": 7.78, "highest_NQR_line_MHz": 2.32}, "O2": {"Vzz_1e21_V_per_m2": 12.5, "asymmetry": 0.1, "isotope": "17O", "quadrupole_coupling_size_MHz": 7.74, "highest_NQR_line_MHz": 2.32}, "O3": {"Vzz_1e21_V_per_m2": 12.4, "asymmetry": 0.31, "isotope": "17O", "quadrupole_coupling_size_MHz": 7.68, "highest_NQR_line_MHz": 2.26}, "O4": {"Vzz_1e21_V_per_m2": 13.6, "asymmetry": 0.2, "isotope": "17O", "quadrupole_coupling_size_MHz": 8.43, "highest_NQR_line_MHz": 2.51}, "O5": {"Vzz_1e21_V_per_m2": 13.3, "asymmetry": 0.2, "isotope": "17O", "quadrupole_coupling_size_MHz": 8.22, "highest_NQR_line_MHz": 2.45}, "O6": {"Vzz_1e21_V_per_m2": 12.9, "asymmetry": 0.36, "isotope": "17O", "quadrupole_coupling_size_MHz": 7.96, "highest_NQR_line_MHz": 2.33}, "O7": {"Vzz_1e21_V_per_m2": 13.6, "asymmetry": 0.12, "isotope": "17O", "quadrupole_coupling_size_MHz": 8.42, "highest_NQR_line_MHz": 2.52}, "O8": {"Vzz_1e21_V_per_m2": 13.3, "asymmetry": 0.26, "isotope": "17O", "quadrupole_coupling_size_MHz": 8.22, "highest_NQR_line_MHz": 2.43}}}, "structure": {"cell": {"a": 8.694, "b": 7.09, "c": 10.661, "beta": 91.76}, "sites": [["N", "4e", 0.0695, 0.1483, 0.3408], ["H", "4e", 0.0174, 0.6018, 0.1047], ["H", "4e", 0.0322, 0.138, 0.2487], ["H", "4e", 0.0927, 0.2133, 0.8631], ["H", "4e", 0.1653, 0.0667, 0.3549], ["Eu", "4e", 0.4458, 0.6719, 0.6519], ["S", "4e", 0.2317, 0.6655, 0.4165], ["S", "4e", 0.3212, 0.1681, 0.6117], ["O", "4e", 0.1031, 0.5467, 0.3777], ["O", "4e", 0.1556, 0.1537, 0.6067], ["O", "4e", 0.2078, 0.7383, 0.0382], ["O", "4e", 0.2658, 0.6918, 0.8195], ["O", "4e", 0.3716, 0.1619, 0.188], ["O", "4e", 0.3728, 0.549, 0.4449], ["O", "4e", 0.3857, 0.1697, 0.4857], ["O", "4e", 0.3968, 0.01, 0.6854]], "relaxed_in": "r²SCAN+rVV10", "starting_structure": "a measured one from the Crystallography Open Database"}, "ground_state": {"method": "r²SCAN+rVV10", "program": "dft", "energy_above_hull_meV_per_atom": 0, "magnetic_order": "ferromagnetic", "kind_of_order_is_decided_in_this_method": false}, "notes_on_the_results": {"notes": ["In 10²¹ V/m², Vzz comes out as +10.5 (asymmetry 0.55) at Eu. That isn't given as a value, since the f shell isn't half full, and this calculation can't be relied on for which of its orbitals are filled.", "By Löwdin's projections, N's p orbital along the axis of Vzz holds 1.40 electrons, and the two across it 1.41 each on average. These counts move charge from anions to cations, so they compare only between sites with like neighbours, and to about 0.03 electron. In our tests an imbalance of under 0.2 electron followed the gradient poorly.", "Where the asymmetry is near 1, Vzz's sign and axis say little.", "The remaining notes are on the crystal's structure and ground state.", "Its Eu has a moment of about 6 μB, which marks it as trivalent, or nearly so. The real trivalent ion has no moment in its ground state, since its orbital moment, which is left out here, cancels its spin. r²SCAN+rVV10 also puts its one empty majority-spin 4f level at or just above the Fermi level, which closes any real gap or makes it far too narrow.", "The magnetic order is undecided, since the lowest states are too close to rank with confidence."]}, "run_times": {"this_property": ["r²SCAN+rVV10 single point with electric field gradients (64 atoms, 72 k-points, spin-polarised): 3.7 min on 16 vCPUs (AMD EPYC).", "r²SCAN+rVV10 single point (64 atoms, 72 k-points, spin-polarised): 5.0 min on 16 vCPUs (AMD EPYC).", "Together these used 2.3 vCPU-hours."]}}